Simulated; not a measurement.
{"formula": "C7H6N6O6", "space_group": "P-1", "property": "electric field gradients and quadrupole couplings", "method": {"name": "r²SCAN+rVV10", "program": "dft", "known_error": "In our tests on 74 crystals, 83 quadrupole couplings of various elements lay typically 10% from the measured ones, and within 25% four times in five, though small ones can be far off."}, "notes": ["The gradients are for atoms at rest. Vzz is the tensor's principal value of largest size. A coupling is the size of eQVzz/h, for the isotope's tabulated quadrupole moment Q (Stone, IAEA, INDC(NDS)-0833, 2021). A site's number counts its element's sites in the structure's order.", "Our tests had no ²H, and no ¹⁴N in a molecule. Where water or a CH₃, NH₃ or NH₄ group turns, a measured coupling is an average, and can be far smaller."], "caution": "Some of these results are doubtful; see the notes after them.", "values": {"sites": {"C1": {"Vzz_1e21_V_per_m2": 2.56, "asymmetry": 0.59}, "C2": {"Vzz_1e21_V_per_m2": 2.68, "asymmetry": 0.22}, "C3": {"Vzz_1e21_V_per_m2": 3.78, "asymmetry": 0.24}, "C4": {"Vzz_1e21_V_per_m2": 2.69, "asymmetry": 0.64}, "C5": {"Vzz_1e21_V_per_m2": 2.83, "asymmetry": 0.37}, "C6": {"Vzz_1e21_V_per_m2": 3.98, "asymmetry": 0.31}, "C7": {"Vzz_1e21_V_per_m2": 2.93, "asymmetry": 0.17}, "H1": {"Vzz_1e21_V_per_m2": 3.3, "asymmetry": 0.17, "isotope": "2H", "quadrupole_coupling_size_MHz": 0.228, "highest_NQR_line_MHz": 0.18}, "H2": {"Vzz_1e21_V_per_m2": 2.76, "asymmetry": 0.03, "isotope": "2H", "quadrupole_coupling_size_MHz": 0.191, "highest_NQR_line_MHz": 0.144}, "H3": {"Vzz_1e21_V_per_m2": 2.7, "asymmetry": 0.03, "isotope": "2H", "quadrupole_coupling_size_MHz": 0.187, "highest_NQR_line_MHz": 0.142}, "H4": {"Vzz_1e21_V_per_m2": 3.53, "asymmetry": 0.17, "isotope": "2H", "quadrupole_coupling_size_MHz": 0.244, "highest_NQR_line_MHz": 0.193}, "H5": {"Vzz_1e21_V_per_m2": 3.42, "asymmetry": 0.17, "isotope": "2H", "quadrupole_coupling_size_MHz": 0.236, "highest_NQR_line_MHz": 0.187}, "H6": {"Vzz_1e21_V_per_m2": 3.58, "asymmetry": 0.18, "isotope": "2H", "quadrupole_coupling_size_MHz": 0.248, "highest_NQR_line_MHz": 0.197}, "O1": {"Vzz_1e21_V_per_m2": -20.8, "asymmetry": 0.87, "isotope": "17O", "quadrupole_coupling_size_MHz": 12.9, "highest_NQR_line_MHz": 3.48}, "O2": {"Vzz_1e21_V_per_m2": -22.5, "asymmetry": 0.6, "isotope": "17O", "quadrupole_coupling_size_MHz": 14.0, "highest_NQR_line_MHz": 3.95}, "O3": {"Vzz_1e21_V_per_m2": -22.1, "asymmetry": 0.72, "isotope": "17O", "quadrupole_coupling_size_MHz": 13.7, "highest_NQR_line_MHz": 3.79}, "O4": {"Vzz_1e21_V_per_m2": -22.2, "asymmetry": 0.68, "isotope": "17O", "quadrupole_coupling_size_MHz": 13.8, "highest_NQR_line_MHz": 3.84}, "O5": {"Vzz_1e21_V_per_m2": -21.4, "asymmetry": 0.72, "isotope": "17O", "quadrupole_coupling_size_MHz": 13.3, "highest_NQR_line_MHz": 3.67}, "O6": {"Vzz_1e21_V_per_m2": -21.9, "asymmetry": 0.68, "isotope": "17O", "quadrupole_coupling_size_MHz": 13.6, "highest_NQR_line_MHz": 3.79}, "N1": {"Vzz_1e21_V_per_m2": 6.67, "asymmetry": 0.75, "Vzz_axis": "at 27° to its shortest bond (to C)", "isotope": "14N", "quadrupole_coupling_size_MHz": 3.3, "highest_NQR_line_MHz": 3.09}, "N2": {"Vzz_1e21_V_per_m2": -2.03, "asymmetry": 0.51, "Vzz_axis": "at 60° to its shortest bond (to O)", "isotope": "14N", "quadrupole_coupling_size_MHz": 1.0, "highest_NQR_line_MHz": 0.879}, "N3": {"Vzz_1e21_V_per_m2": -1.95, "asymmetry": 0.38, "Vzz_axis": "at 60° to its shortest bond (to O)", "isotope": "14N", "quadrupole_coupling_size_MHz": 0.965, "highest_NQR_line_MHz": 0.817}, "N4": {"Vzz_1e21_V_per_m2": -7.81, "asymmetry": 0.35, "Vzz_axis": "at 81° to the line to its nearest atom, an H", "isotope": "14N", "quadrupole_coupling_size_MHz": 3.86, "highest_NQR_line_MHz": 3.23}, "N5": {"Vzz_1e21_V_per_m2": -7.74, "asymmetry": 0.31, "Vzz_axis": "at 88° to the line to its nearest atom, an H", "isotope": "14N", "quadrupole_coupling_size_MHz": 3.82, "highest_NQR_line_MHz": 3.17}, "N6": {"Vzz_1e21_V_per_m2": -2.25, "asymmetry": 0.31, "Vzz_axis": "at 61° to its shortest bond (to O)", "isotope": "14N", "quadrupole_coupling_size_MHz": 1.11, "highest_NQR_line_MHz": 0.92}}}, "structure": {"cell": {"a": 7.445, "b": 7.6, "c": 8.922, "alpha": 104.16, "beta": 94.47, "gamma": 100.8}, "sites": [["C", "2i", 0.0596, 0.2523, 0.0953], ["C", "2i", 0.0576, 0.7208, 0.2099], ["C", "2i", 0.12, 0.8303, 0.9739], ["C", "2i", 0.127, 0.3548, 0.8705], ["C", "2i", 0.1768, 0.8109, 0.1182], ["C", "2i", 0.1837, 0.3483, 0.0184], ["C", "2i", 0.2361, 0.798, 0.4573], ["H", "2i", 0.1785, 0.0467, 0.4466], ["H", "2i", 0.2176, 0.9003, 0.9123], ["H", "2i", 0.3238, 0.4105, 0.0732], ["H", "2i", 0.3097, 0.5753, 0.5109], ["H", "2i", 0.3535, 0.0613, 0.5891], ["H", "2i", 0.4194, 0.7877, 0.637], ["O", "2i", 0.0143, 0.1333, 0.3048], ["O", "2i", 0.2659, 0.3739, 0.6517], ["O", "2i", 0.272, 0.3274, 0.3128], ["O", "2i", 0.3786, 0.5816, 0.8685], ["O", "2i", 0.4524, 0.7779, 0.2303], ["O", "2i", 0.449, 0.0245, 0.1499], ["N", "2i", 0.1016, 0.6934, 0.3462], ["N", "2i", 0.1192, 0.2382, 0.2472], ["N", "2i", 0.2662, 0.4429, 0.7905], ["N", "2i", 0.2725, 0.9842, 0.4893], ["N", "2i", 0.3287, 0.7152, 0.5421], ["N", "2i", 0.372, 0.876, 0.1705]], "relaxed_in": "r²SCAN+rVV10", "starting_structure": "a measured one from the Crystallography Open Database"}, "ground_state": {"method": "r²SCAN+rVV10", "program": "dft", "energy_above_hull_meV_per_atom": 537, "magnetic_order": "none"}, "notes_on_the_results": {"notes": ["By Löwdin's projections, N1's p orbital along the axis of Vzz holds 1.11 electrons, and the two across it 1.46 each on average; N4's p orbital along the axis of Vzz holds 1.68 electrons, and the two across it 1.29 each on average; N5's p orbital along the axis of Vzz holds 1.65 electrons, and the two across it 1.28 each on average. These counts move charge from anions to cations, so they compare only between sites with like neighbours, and to about 0.03 electron. In our tests such counts followed large changes of a gradient, but not always those of about 10%.", "Where the asymmetry is near 1, Vzz's sign and axis say little.", "The remaining notes are on the crystal's structure and ground state.", "In our tests on crystals of molecules, so narrow a gap in r²SCAN+rVV10 was typically 25 to 40% narrower than HSE06's, which may itself be too narrow."]}, "run_times": {"this_property": ["r²SCAN+rVV10 single point with electric field gradients (50 atoms, 96 k-points): 21 s on 16 vCPUs (AMD EPYC).", "r²SCAN+rVV10 single point (50 atoms, 96 k-points): 42 s on 16 vCPUs (AMD EPYC).", "Together these used 17 vCPU-minutes."]}}